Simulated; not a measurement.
{"formula": "Hf2V3P2", "space_group": "C2/m", "property": "relaxed structure and formation energy", "method": {"name": "r²SCAN", "program": "dft", "known_error": "On magnetic metals in our tests, it missed measured formation enthalpies by 0.08 eV per atom and volumes by 2% on average. Its competing phases and elements may have used any of our builds. Put on one zero, their energies agreed within 0.13 meV per atom in nine of ten, but about one magnetic run in fifty ended in another state."}, "notes": ["A learned potential took the relaxation's first steps, and DFT finished it. No distortion of lower symmetry was looked for, except any that an order of spins or orbitals brings, so the crystal may be unstable against one.", "The values with spin–orbit coupling rest on a further run, with no atom moved and the spins started along c. All the others leave it out.", "The hull is built from a list of measured and predicted phases of these elements, in the same method. Most of those were relaxed by a learned potential and then loosely by DFT, which in a few left the potential's cell as it was.", "In our tests the cohesive energies of 22 transition metals missed by 0.4 eV per atom on average, and a compound carries its elements' errors in proportion.", "The states at the Fermi level are averaged over about 0.1 eV.", "A label such as V1 counts that element's sites, in the structure's order.", "Our list of phases has no other structure of this formula, so none was compared."], "caution": "Some of these results are doubtful; see the notes after them.", "structure": {"cell": {"a": 9.663, "b": 3.429, "c": 6.948, "beta": 113.94}, "sites": [["Hf", "4i", 0.3736, 0, 0.2111], ["V", "2a", 0, 0, 0], ["V", "4i", 0.1367, 0, 0.4378], ["P", "4i", 0.3364, 0, 0.7859]], "relaxed_in": "r²SCAN", "before_relaxation": {"source": "a calculated one from the Alexandria database", "space_group": "C2/m", "cell": {"a": 9.666, "b": 3.447, "c": 6.968, "beta": 113.88}, "sites": [["Hf", "4i", 0.3725, 0, 0.2107], ["V", "2a", 0, 0, 0], ["V", "4i", 0.135, 0, 0.4378], ["P", "4i", 0.337, 0, 0.7845]]}}, "values": {"formation_energy_eV_per_atom": -0.921, "energy_above_hull_meV_per_atom": 84, "cohesive_energy_eV_per_atom": 5.71, "band_gap_eV": 0.0, "states_at_fermi_level_per_eV_per_atom": 0.43, "unenhanced_sommerfeld_coefficient_mJ_per_K2_per_mol_of_atoms": 1.02, "density_g_per_cm3": 9.02, "volume_Å3_per_atom": 15.03, "magnetic_order": "antiferromagnetic", "kind_of_order_is_decided_in_this_method": false, "net_moment_μB_per_formula_unit": 0.0, "formation_energy_with_spin_orbit_eV_per_atom": -0.922, "band_gap_with_spin_orbit_eV": 0.0, "states_at_fermi_level_with_spin_orbit_per_eV_per_atom": 0.43, "dimensions_of_bonding": 3, "is_polar": false, "nearest_neighbours_Å": {"V–P": 2.4, "Hf–P": 2.66}, "neighbours": {"Hf": "4 P (2 at 2.66, 1 at 2.79 and 1 at 2.83 Å), 8 V at 2.83 to 3.30 Å and 5 Hf (2 at 3.40, 2 at 3.43 and 1 at 3.76 Å)", "V1": "4 P at 2.40 Å, 2 V at 2.78 Å and 6 Hf (4 at 2.83 and 2 at 3.30 Å)", "V2": "3 P (2 at 2.40 and 1 at 2.41 Å), 4 V (2 at 2.64, 1 at 2.78 and 1 at 3.10 Å) and 5 Hf (2 at 2.94, 2 at 3.02 and 1 at 3.26 Å)", "P": "5 V (4 at 2.40 and 1 at 2.41 Å) and 4 Hf (2 at 2.66, 1 at 2.79 and 1 at 2.83 Å)"}, "lowest_mixture_of_other_formulas": [{"formula": "HfVP", "space_group": "Pnma", "share_of_atoms": 0.857, "formation_energy_eV_per_atom": -1.173, "structure_is_from": "the Materials Project"}, {"formula": "V", "share_of_atoms": 0.143}], "energy_above_that_mixture_meV_per_atom": 84}, "notes_on_the_results": {"notes": ["Through its 4 P, Hf shares edges with 3 Hf and 4 V, and corners with 6 Hf (Hf–P–Hf 80 to 140°) and 12 V. Through its 4 P, V1 shares edges with 6 Hf and 4 V, and corners with 4 Hf and 8 V (V–P–V 133 to 134°). Through its 3 P, V2 shares edges with 1 Hf and 3 V, and corners with 10 Hf and 6 V (V–P–V 91 to 134°).", "The formation energy is relative to hcp Hf, bcc V and black P (measured enthalpies usually start from red P or else from white P, which lies higher).", "The magnetic order is undecided, since the lowest states are too close to rank with confidence. Only some starts reach its moments, and DFT often gives such a metal moments that the real one lacks, so this one's may not be real."]}, "run_times": {"relaxation_and_ground_state": ["The learned potential PET-OMat, first guess at the structure, which DFT may not use (7 atoms): 8 s on 4 vCPUs (Intel Xeon).", "r²SCAN single point, 8 runs (7 atoms): from 17 s (400 k-points, light settings) to 33 s (375 k-points, spin-polarised, light settings) on 4 vCPUs (Intel Xeon), summing to 3.1 min.", "r²SCAN single point, 7 runs: from 7 s (7 atoms, 864 k-points) to 28 s (14 atoms, 200 k-points, spin-polarised, light settings) on 16 vCPUs (Intel Xeon), summing to 2.2 min.", "r²SCAN relaxation, 3 runs: from 15 s (7 atoms, 432 k-points, 7 steps) to 39 s (7 atoms, 432 k-points, 6 steps) on 16 vCPUs (Intel Xeon), summing to 76 s.", "r²SCAN single point with band energies (14 atoms, 432 k-points, bands at 306 k-points, spin-polarised): 59 s on 16 vCPUs (Intel Xeon).", "r²SCAN single point with density of states (14 atoms, 108 k-points, 864-point k-mesh for the density of states, spin-polarised): 21 s on 16 vCPUs (Intel Xeon).", "r²SCAN+SOC single point with density of states (14 atoms, 108 k-points, 864-point k-mesh for the density of states): 92 s on 16 vCPUs (AMD EPYC).", "Together these used 1.9 vCPU-hours."]}}